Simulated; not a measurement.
{"formula": "YPd6As4", "space_group": "P-6m2", "property": "orbital make-up of the electronic states", "method": {"name": "r²SCAN, with Löwdin's projections of the states", "program": "our DFT code", "known_error": "In our tests on 61 crystals, our DFT code and VASP agreed within 0.05 eV on a centre and 1 point on a share nine times in ten, but another choice of orbitals often changes a share by 10 to 60% of itself, and typically moves a centre by 0.1 eV, or by 0.3 for an early metal's d and 0.7 for a metal's p."}, "notes": ["Our DFT code projects the states on free atoms' orbitals, made orthogonal by Löwdin's method, and our own script averages over energy, so counts and shares are approximate.", "A shell's centre is the mean energy of the middle 80% of its filled states, over all its element's atoms, and its marks are the means around their 10% and 90% points. Its count includes its share of the bonds, so a formally empty shell has one too.", "Energies are from the Fermi level, and states are counted down to −12 eV, or −17 for Y 4d, As 4s and As 4p. A shell may have gaps between its marks, so its centre is a mean and needn't be a level. Weight in a distant band can pull a mark far out, and the centre too.", "Densities of states are of both spins, and are converged to about 5%, except beside narrow peaks and in dips. Those at the Fermi level are averaged over about 0.1 eV, so beside a steep edge they take in its tail.", "The rest of the states lies in shells that aren't named, such as most elements' outer s, or in no orbital, as between the atoms. Most metals' empty p shells aren't projected on, so their neighbours' counts and shares take in part of that weight.", "The d shell of Y is wide enough to take in part of the neighbours' states, so its weight in the filled states and at the Fermi level can be too high."], "structure": {"cell": {"a": 7.381, "c": 3.947}, "sites": [["Y", "1a", 0, 0, 0], ["Pd", "3j", 0.5361, 0.4639, 0], ["Pd", "3k", 0.1961, 0.8039, 0.5], ["As", "1c", "1/3", "2/3", 0], ["As", "3k", 0.8144, 0.1856, 0.5]], "relaxed_in": "r²SCAN", "starting_structure": "a calculated one from the Alexandria database"}, "values": {"filled_shells": {"Y 4d": {"electrons_per_atom": 2.0, "centre_eV": -3.15, "lower_mark_eV": null, "upper_mark_eV": -0.5}, "Pd 4d": {"electrons_per_atom": 9.2, "centre_eV": -3.55, "lower_mark_eV": -5.6, "upper_mark_eV": -1.7}, "As 4s": {"electrons_per_atom": 1.6, "centre_eV": -11.89, "lower_mark_eV": -13.0, "upper_mark_eV": -4.8}, "As 4p": {"electrons_per_atom": 3.6, "centre_eV": -4.46, "lower_mark_eV": -6.6, "upper_mark_eV": -0.8}}, "states_at_the_fermi_level_per_eV_per_atom": 0.4, "mean_states_per_eV_per_atom_in_ranges_from_the_fermi_level": {"−1.5 to 0 eV": 0.48, "−0.3 to 0 eV": 0.44, "0 to 0.3 eV": 0.5, "0 to 1.5 eV": 0.44}, "shares_at_the_fermi_level_percent": {"Pd 4d": 40, "As 4p": 36, "Y 4d": 9, "As 4s": 8, "the rest": 7}, "states_at_the_fermi_level_per_eV_per_atom_of_its_element": {"Y 4d": 0.39, "Pd 4d": 0.29, "As 4s": 0.089, "As 4p": 0.39}}, "ground_state": {"method": "r²SCAN", "program": "our DFT code", "energy_above_hull_meV_per_atom": 42, "magnetic_order": "none"}, "notes_on_the_results": {"notes": ["Part of Y 4d lies far down, among the s bands, which pull its lower mark down to −9.1 eV, so that isn't given as a value.", "Within 1.5 eV of the Fermi level the density of states, per eV and atom and averaged over about 0.1 eV, is highest (0.71) at −0.35 eV. Within 1.5 eV of the Fermi level it is lowest (0.23) at +1.20 eV."]}, "run_times": {"this_property": ["Our DFT code, r²SCAN single point with density of states (11 atoms, 324 k-points, 2,057-point k-mesh for the density of states): 49 s on 16 vCPUs (Intel Xeon)."]}}